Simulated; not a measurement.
{"molecule": "IrOBr3", "what": "How tribromooxoiridium ionises, takes up an electron and breaks into ions, in the gas", "formula": "Br3IrO", "about": "Each species is calculated as one molecule in vacuum, in its lowest form found. Molecules are chosen to fill series, and some have never been made.", "series": ["The ions of MOBr3, in the gas", "The ions of Ir(O)X3, in the gas", "The ions of IrOBrₙ, in the gas", "Ions by the loss of O from MOBr3, in the gas", "Ions by the loss of O from Ir(O)X3, in the gas", "Ions by the loss of O from IrOBrₙ, in the gas", "Ions by the loss of Br from MOBr3, in the gas", "Ions by the loss of X from Ir(O)X3, in the gas", "Ions by the loss of Br from IrOBrₙ, in the gas"], "method": {"program": "PySCF 2.15.1, with density fitting. Our own code converges most of its orbitals, by direct minimisation, moves the atoms, and does some of its sums in a faster order.", "structures": "Relaxed in ωB97X-D3(BJ) and def2-TZVP (def2-SVP on C and H past 12 atoms), with core potentials beyond Kr, and with diffuse s and p functions for an anion. Differences of its forces gave the harmonic vibrations. Hirshfeld's charges and spins rest on spherical, spin-restricted Hartree–Fock atoms in their ground configurations, with fractional fillings.", "search": "A neutral's shapes, conformers and spins were searched with the learned potential OrbMol-v2, and then with DFT. Each ion was relaxed in its likely spins, first in def2-SVP, from the neutral's structure, from forms that the potential proposed and, with up to 8 atoms, from stretched and bent ones. It's the lowest form that any start reached, even if its bonds changed. Other isomers weren't searched for, and may lie lower.", "energies": "Differences of single points on those structures, with all electrons and scalar relativity (X2C), in x2c-TZVPPall with diffuse s, p and d functions (on H, x2c-TZVPall with a diffuse s). Each electronic state is the lowest found in ωB97X-D3(BJ), and the other methods start from it. Open shells are unrestricted, and so is a singlet where that was found to lower it. The main method is ωB97M-V, whose VV10 term is added after convergence, and B2GP-PLYP is a double hybrid. Each species has the spin that is lowest in ωB97M-V, unless all three other functionals put another lower. PBE0, and r²SCAN more so, tend to spread a hole or an extra electron too widely, which makes such ions too stable. An anion counts only if it holds its electron, in ωB97M-V and at its own structure, since the energy of one that doesn't depends on the basis.", "CCSD(T)": "On BHandHLYP's determinant of the same state, in x2c-QZVPPall with diffuse s to f functions (on H, x2c-TZVPPall with diffuse s and p). The empty orbitals are cut to the natural ones with fillings over about 10⁻⁴, and MP2 adds the rest. The valence is correlated, with the outer core of groups 1 to 12 and the filled d shell of groups 13 and 14. It isn't extrapolated to a complete basis.", "shared_terms": "Every method's value includes the same spin–orbit shift, from two-component X2C with Boettger's screening, in a split-valence basis, with 30% exact and 70% non-collinear Slater exchange, whose spin part is scaled where a transition metal's spin would otherwise change. In tests that scaling itself lowered a state by up to 0.14 eV (2% of an ionisation energy), and which states had it isn't recorded. The shift can also miss much of a degenerate level's lowering, which matters most in small radicals of heavy metals. Adiabatic values and thresholds are for 0 K, with the same unscaled zero-point energies. Vertical ones have none. An affinity is positive where the anion lies below the neutral.", "neutrals_whose_search_was_refined_in_PBE0-D3(BJ)_in_dft": ["IrBr3"]}, "checks_against_measurements": ["On 24 measured vertical ionisation energies of transition metals' compounds (d⁰ and d¹⁰ halides and oxides, metallocenes and two carbonyls), ωB97M-V is off by a mean of 0.22 eV (2.3%), which passes the limit of 5% that was set beforehand, as do its trends. It had no case like this one, so this counts as unchecked.", "On 23 measured adiabatic ionisation energies of transition metals' compounds (small oxides, carbonyls, Cp compounds and three monofluorides), ωB97M-V is off by a mean of 0.22 eV (2.9%), which passes the limit of 5% that was set beforehand, as do its trends. It had no case like this one, so this counts as unchecked.", "On 36 measured adiabatic electron affinities of transition metals' compounds (mostly oxides and carbonyls, with only two halides), ωB97M-V is off by a mean of 0.20 eV (9.8%), which passes the limit of 12% that was set beforehand, as do its trends. It had no case like this one, so this counts as unchecked.", "On 14 measured vertical detachment energies (two thirds of them of metal halides' closed-shell anions), ωB97M-V is off by a mean of 0.13 eV (2.7%), but that is too few to judge. It gave no value for 1 more. Its mean signed error is -2.0%, and its largest is 0.22 eV. Its differences between related molecules are 17% off, and 5 of the 5 that are clearly not zero have the right sign. The other methods' mean errors are PBE0-D3(BJ) 11.1% on 14, r²SCAN-D4 15.0% on 14, B2GP-PLYP-D3(BJ) 5.4% on 14, CCSD(T) 1.2% on 14.", "On 16 measured thresholds of dissociative ionisation (of halomethanes, three hydrides and three carbonyls), ωB97M-V is off by a mean of 0.25 eV (2.1%), which passes the limit of 3% that was set beforehand, as do its trends. It had no case like this one, so this counts as unchecked.", "Vertical affinities and the other thresholds have no check of their own."], "check_of_the_search": "120 of these molecules, of up to 25 atoms, were drawn at random and calculated again from other starts, with twice the search. Of 63 main-group ones, 59 kept their ionisation energies and adiabatic affinity within 0.05 eV (about 0.5% of an ionisation energy), and in 1 a value changed by over 0.2 eV or only one search found the ion. Of 57 with a transition metal, 54 kept their ionisation energies and adiabatic affinity within 0.05 eV (about 0.5% of an ionisation energy), and in none a value changed by over 0.2 eV or only one search found the ion.", "check_in_a_second_code": "Psi4 1.11 repeated ωB97M-V's single points for 56 small molecules drawn at random, from its own first guess and with no search for the electronic state. Of 99 adiabatic ionisation energies and affinities, 88 agree within 0.02 eV (about 0.2% of an ionisation energy, or 1% of an affinity), and 9 differ by over 0.1 eV. In 8 of those Psi4's total energies are the higher, as they would be if it stopped in a higher state. The median difference is 0.3 meV. ", "doubts": ["Some of these results are doubtful; see the notes after them."], "ionisation": {"vertical_ionisation_energy": {"eV": {"ωB97M-V": 9.79, "PBE0-D3(BJ)": 9.44, "r²SCAN-D4": 9.13, "B2GP-PLYP-D3(BJ)": 9.56, "CCSD(T)": 9.56}, "agreement": "They agree on its sign, and span 0.66 eV (7% of ωB97M-V's).", "of_which_eV": {"spin–orbit": -0.07}}, "adiabatic_ionisation_energy": {"eV": {"ωB97M-V": 9.67, "PBE0-D3(BJ)": 9.37, "r²SCAN-D4": 9.11, "B2GP-PLYP-D3(BJ)": 9.58, "CCSD(T)": 9.54}, "agreement": "They agree on its sign, and span 0.56 eV (6% of ωB97M-V's).", "of_which_eV": {"zero-point": -0.01, "spin–orbit": 0.02}}, "the_ion's_relaxation_from_the_neutral's_structure_in_ωB97M-V_eV": -0.2, "the_orbital_that_is_emptied_in_ωB97M-V": {"percent_on": {"Br 4p": 50, "Ir 5d": 40, "O 2p": 10}, "rms_radius_Å": 2.0, "without_that_electron_it_is_a": "doublet"}}, "attachment": {"vertical_electron_affinity": {"eV": {"ωB97M-V": 3.07, "PBE0-D3(BJ)": 2.86, "r²SCAN-D4": 2.67, "B2GP-PLYP-D3(BJ)": 2.65, "CCSD(T)": 2.86}, "agreement": "They agree on its sign, and span 0.42 eV (14% of ωB97M-V's).", "of_which_eV": {"spin–orbit": 0.17}}, "adiabatic_electron_affinity": {"eV": {"ωB97M-V": 3.69, "PBE0-D3(BJ)": 3.47, "r²SCAN-D4": 3.35, "B2GP-PLYP-D3(BJ)": 3.13, "CCSD(T)": 3.5}, "agreement": "They agree on its sign, and span 0.56 eV (15% of ωB97M-V's).", "of_which_eV": {"zero-point": 0.02, "spin–orbit": 0.03}}, "anion's_vertical_detachment_energy": {"eV": {"ωB97M-V": 4.47, "PBE0-D3(BJ)": 4.2, "r²SCAN-D4": 3.91, "B2GP-PLYP-D3(BJ)": 4.45, "CCSD(T)": 4.26}, "agreement": "They agree on its sign, and span 0.56 eV (13% of ωB97M-V's).", "of_which_eV": {"spin–orbit": -0.11}}, "the_ion's_relaxation_from_the_neutral's_structure_in_ωB97M-V_eV": -0.75, "the_extra_electron's_orbital_in_the_relaxed_anion_in_ωB97M-V": {"percent_on": {"Ir 5d": 48, "Br 4p": 27, "O 2p": 23}, "rms_radius_Å": 1.8, "without_that_electron_it_is_a": "singlet"}}, "breaking": {"a_threshold_is": "The least energy that an electron has to bring, for two parts at rest in their lowest forms. An ion can appear later than that, since no barrier or rate of breaking is calculated, and attachment happens only at the molecule's resonances, which aren't calculated either. A negative threshold means that the step gives out energy. To break a bond into neutrals or an ion pair, an electron usually has to excite the molecule first, which can take several eV more than the energy given. Only the breaks that are listed were calculated, and another, such as one within a ligand or the loss of H2 or HX, may need less.", "breaks": [{"parts": [{"species": "IrBr3", "name": "iridium tribromide", "spins": {"IrBr3": "triplet", "IrBr3⁺": "quartet", "IrBr3⁻": "doublet"}, "in_ωB97M-V_eV": {"adiabatic ionisation energy": 9.28, "adiabatic electron affinity": 3.56}}, {"species": "O", "name": "oxygen atom", "spins": {"O": "triplet", "O⁺": "quartet", "O⁻": "doublet"}, "in_ωB97M-V_eV": {"adiabatic ionisation energy": 13.79, "adiabatic electron affinity": 1.47}}], "thresholds": [{"bond dissociation energy at 0 K": "IrOBr3 → IrBr3 + O", "eV": {"ωB97M-V": 3.8, "PBE0-D3(BJ)": 3.9, "r²SCAN-D4": 4.32, "B2GP-PLYP-D3(BJ)": 4.43, "CCSD(T)": 4.11}, "agreement": "They agree on its sign, and span 0.63 eV (17% of ωB97M-V's).", "of_which_eV": {"zero-point": -0.09, "spin–orbit": -0.14}}, {"dissociative ionisation": "e⁻ + IrOBr3 → IrBr3⁺ + O + 2 e⁻", "eV": {"ωB97M-V": 13.08, "PBE0-D3(BJ)": 12.91, "r²SCAN-D4": 13.12, "B2GP-PLYP-D3(BJ)": 13.34, "CCSD(T)": 13.25}, "agreement": "They agree on its sign, and span 0.43 eV (3% of ωB97M-V's).", "of_which_eV": {"zero-point": -0.09, "spin–orbit": -0.03}, "dissociation_energy_of_IrOBr3⁺_into_these_in_ωB97M-V_eV": 3.41}, {"dissociative ionisation": "e⁻ + IrOBr3 → IrBr3 + O⁺ + 2 e⁻", "eV": {"ωB97M-V": 17.59, "PBE0-D3(BJ)": 17.73, "r²SCAN-D4": 18.01, "B2GP-PLYP-D3(BJ)": 18.08, "CCSD(T)": 17.61}, "agreement": "They agree on its sign, and span 0.49 eV (3% of ωB97M-V's).", "of_which_eV": {"zero-point": -0.09, "spin–orbit": -0.14}, "dissociation_energy_of_IrOBr3⁺_into_these_in_ωB97M-V_eV": 7.91}, {"dissociative attachment": "e⁻ + IrOBr3 → IrBr3⁻ + O", "eV": {"ωB97M-V": 0.24, "PBE0-D3(BJ)": 0.65, "r²SCAN-D4": 1.24, "B2GP-PLYP-D3(BJ)": 1.13, "CCSD(T)": 0.67}, "agreement": "They agree on its sign, and span 1.00 eV (417% of ωB97M-V's).", "of_which_eV": {"zero-point": -0.1, "spin–orbit": -0.13}, "dissociation_energy_of_IrOBr3⁻_into_these_in_ωB97M-V_eV": 3.93}, {"dissociative attachment": "e⁻ + IrOBr3 → IrBr3 + O⁻", "eV": {"ωB97M-V": 2.33, "PBE0-D3(BJ)": 2.54, "r²SCAN-D4": 2.83, "B2GP-PLYP-D3(BJ)": 3.06, "CCSD(T)": 2.72}, "agreement": "They agree on its sign, and span 0.73 eV (31% of ωB97M-V's).", "of_which_eV": {"zero-point": -0.09, "spin–orbit": -0.15}, "dissociation_energy_of_IrOBr3⁻_into_these_in_ωB97M-V_eV": 6.02}, {"ion pair": "e⁻ + IrOBr3 → IrBr3⁺ + O⁻ + e⁻", "eV": {"ωB97M-V": 11.61, "PBE0-D3(BJ)": 11.54, "r²SCAN-D4": 11.63, "B2GP-PLYP-D3(BJ)": 11.96, "CCSD(T)": 11.86}, "agreement": "They agree on its sign, and span 0.42 eV (4% of ωB97M-V's).", "of_which_eV": {"zero-point": -0.09, "spin–orbit": -0.03}}]}, {"parts": [{"species": "IrOBr2", "name": "dibromooxoiridium", "spins": {"IrOBr2": "doublet", "IrOBr2⁺": "singlet", "IrOBr2⁻": "triplet"}, "in_ωB97M-V_eV": {"adiabatic ionisation energy": 9.49, "adiabatic electron affinity": 2.95}}, {"species": "Br", "name": "bromine atom", "spins": {"Br": "doublet", "Br⁺": "triplet", "Br⁻": "singlet"}, "in_ωB97M-V_eV": {"adiabatic ionisation energy": 11.71, "adiabatic electron affinity": 3.23}}], "thresholds": [{"bond dissociation energy at 0 K": "IrOBr3 → IrOBr2 + Br", "eV": {"ωB97M-V": 1.58, "PBE0-D3(BJ)": 1.79, "r²SCAN-D4": 1.95, "B2GP-PLYP-D3(BJ)": 1.93, "CCSD(T)": 1.76}, "agreement": "They agree on its sign, and span 0.37 eV (23% of ωB97M-V's).", "of_which_eV": {"zero-point": -0.03, "spin–orbit": -0.06}}, {"dissociative ionisation": "e⁻ + IrOBr3 → IrOBr2⁺ + Br + 2 e⁻", "eV": {"ωB97M-V": 11.08, "PBE0-D3(BJ)": 11.08, "r²SCAN-D4": 11.02, "B2GP-PLYP-D3(BJ)": 10.98, "CCSD(T)": 10.97}, "agreement": "They agree on its sign, and span 0.11 eV (1% of ωB97M-V's).", "of_which_eV": {"zero-point": -0.02, "spin–orbit": -0.09}, "dissociation_energy_of_IrOBr3⁺_into_these_in_ωB97M-V_eV": 1.4}, {"dissociative ionisation": "e⁻ + IrOBr3 → IrOBr2 + Br⁺ + 2 e⁻", "eV": {"ωB97M-V": 13.29, "PBE0-D3(BJ)": 13.54, "r²SCAN-D4": 13.76, "B2GP-PLYP-D3(BJ)": 13.61, "CCSD(T)": 13.44}, "agreement": "They agree on its sign, and span 0.47 eV (4% of ωB97M-V's).", "of_which_eV": {"zero-point": -0.03, "spin–orbit": -0.11}, "dissociation_energy_of_IrOBr3⁺_into_these_in_ωB97M-V_eV": 3.62}, {"dissociative attachment": "e⁻ + IrOBr3 → IrOBr2⁻ + Br", "eV": {"ωB97M-V": -1.37, "PBE0-D3(BJ)": -1.0, "r²SCAN-D4": -0.73, "B2GP-PLYP-D3(BJ)": -0.78, "CCSD(T)": -1.08}, "agreement": "They agree on its sign, and span 0.64 eV (47% of ωB97M-V's).", "of_which_eV": {"zero-point": -0.05, "spin–orbit": -0.08}, "dissociation_energy_of_IrOBr3⁻_into_these_in_ωB97M-V_eV": 2.33}, {"dissociative attachment": "e⁻ + IrOBr3 → IrOBr2 + Br⁻", "eV": {"ωB97M-V": -1.65, "PBE0-D3(BJ)": -1.47, "r²SCAN-D4": -1.38, "B2GP-PLYP-D3(BJ)": -1.3, "CCSD(T)": -1.5}, "agreement": "They agree on its sign, and span 0.35 eV (21% of ωB97M-V's).", "of_which_eV": {"zero-point": -0.03, "spin–orbit": 0.09}, "dissociation_energy_of_IrOBr3⁻_into_these_in_ωB97M-V_eV": 2.05}, {"ion pair": "e⁻ + IrOBr3 → IrOBr2⁺ + Br⁻ + e⁻", "eV": {"ωB97M-V": 7.85, "PBE0-D3(BJ)": 7.82, "r²SCAN-D4": 7.7, "B2GP-PLYP-D3(BJ)": 7.74, "CCSD(T)": 7.71}, "agreement": "They agree on its sign, and span 0.15 eV (2% of ωB97M-V's).", "of_which_eV": {"zero-point": -0.02, "spin–orbit": 0.06}}]}], "notes": ["In ωB97M-V the lowest dissociative ionisation here is e⁻ + IrOBr3 → IrOBr2⁺ + Br + 2 e⁻, at 11.08 eV. It's the lowest in the other methods too.", "In ωB97M-V the lowest dissociative attachment here is e⁻ + IrOBr3 → IrOBr2 + Br⁻, at -1.65 eV. It's the lowest in the other methods too."]}, "structures": [{"species": "IrOBr3", "spin": "singlet", "spins_relaxed": ["singlet", "triplet", "quintet"], "starts_relaxed": {"by the learned potential": 42, "by DFT": 16}, "in_ωB97X-D3(BJ)": {"parts": [{"part": "Ir", "count": 1, "Hirshfeld_charge_e": 0.42}, {"part": "O", "count": 1, "distances_Å": {"Ir–O": 1.661}, "Hirshfeld_charge_e": -0.19}, {"part": "Br", "count": 3, "distances_Å": {"Ir–Br": 2.351}, "Hirshfeld_charge_e": -0.08}], "angles_degrees": {"Br–Ir–Br": [98], "Br–Ir–O": [119]}, "zero_point_energy_eV": 0.159, "harmonic_wavenumbers_cm⁻¹": "54 55 96 210 210 282 307 307 1036", "atoms_Å": "Ir 0.000 0.000 0.000; O -0.277 -0.275 1.614; Br -1.563 -0.781 -1.572; Br 0.184 2.215 -0.765; Br 1.948 -0.867 -0.989"}}, {"species": "IrOBr3⁺", "spin": "doublet", "⟨S²⟩_in_ωB97M-V": 0.78, "spins_relaxed": ["doublet", "quartet"], "starts_relaxed": {"by the learned potential": 26, "by DFT": 17}, "in_ωB97X-D3(BJ)": {"parts": [{"part": "Ir", "count": 1, "Hirshfeld_charge_e": 0.56, "Hirshfeld_spin": 0.43}, {"part": "O", "count": 1, "distances_Å": {"Ir–O": 1.661}, "Hirshfeld_charge_e": -0.06, "Hirshfeld_spin": 0.34}, {"part": "Br", "count": 2, "distances_Å": {"Ir–Br": 2.292}, "Hirshfeld_charge_e": 0.18, "Hirshfeld_spin": 0.1}, {"part": "Br", "count": 1, "distances_Å": {"Ir–Br": 2.328}, "Hirshfeld_charge_e": 0.15, "Hirshfeld_spin": 0.02}], "angles_degrees": {"Br–Ir–Br": [96, 112], "Br–Ir–O": [108, 119]}, "zero_point_energy_eV": 0.152, "harmonic_wavenumbers_cm⁻¹": "16 64 101 154 190 294 303 309 1023", "atoms_Å": "Ir 0.000 0.000 0.000; O -0.011 -0.935 1.372; Br -1.413 -0.532 -1.725; Br 0.307 2.264 0.190; Br 1.979 -0.428 -1.149"}}, {"species": "IrOBr3⁻", "spin": "doublet", "⟨S²⟩_in_ωB97M-V": 0.78, "spins_relaxed": ["doublet", "quartet", "sextet"], "electronic_energies_of_other_low_spins_over_this_one_eV": {"quartet": {"ωB97M-V": 0.15, "PBE0-D3(BJ)": 0.08, "r²SCAN-D4": 0.01, "B2GP-PLYP-D3(BJ)": 0.41}}, "starts_relaxed": {"by the learned potential": 48, "by DFT": 19}, "in_ωB97X-D3(BJ)": {"parts": [{"part": "Ir", "count": 1, "Hirshfeld_charge_e": 0.21, "Hirshfeld_spin": 0.48}, {"part": "O", "count": 1, "distances_Å": {"Ir–O": 1.699}, "Hirshfeld_charge_e": -0.25, "Hirshfeld_spin": 0.47}, {"part": "Br", "count": 2, "distances_Å": {"Ir–Br": 2.459}, "Hirshfeld_charge_e": -0.35, "Hirshfeld_spin": 0.04}, {"part": "Br", "count": 1, "distances_Å": {"Ir–Br": 2.404}, "Hirshfeld_charge_e": -0.27, "Hirshfeld_spin": -0.03}], "angles_degrees": {"Br–Ir–Br": [91, 160], "Br–Ir–O": [96, 139]}, "zero_point_energy_eV": 0.138, "harmonic_wavenumbers_cm⁻¹": "50 99 101 146 155 210 239 256 962", "atoms_Å": "Ir 0.000 0.000 0.000; O -0.540 -0.643 1.477; Br -2.126 -0.283 -1.201; Br 0.327 2.144 -1.038; Br 2.401 -0.150 0.503"}}], "notes_on_the_results": {"doubts": ["ωB97M-V is 0.44 eV from CCSD(T) for e⁻ + IrOBr3 → IrBr3⁻ + O (and over 0.35 eV for 1 more threshold), so the main value is unsure.", "CCSD(T) is unsure, since its triples move it by 0.89 eV for e⁻ + IrOBr3 → IrBr3⁻ + O (and over 0.6 eV for 2 more thresholds).", "In the reference determinant of B2GP-PLYP-D3(BJ), IrOBr3⁺ is a mixture of spins (⟨S²⟩ is 0.92, against 0.75 for a pure doublet), which makes B2GP-PLYP-D3(BJ) less sure.", "In the reference determinant of CCSD(T), IrOBr3⁻ is a mixture of spins (⟨S²⟩ is 0.90, against 0.75 for a pure doublet), which makes CCSD(T) and B2GP-PLYP-D3(BJ) less sure.", "The methods disagree on the spin of IrBr3⁺: the doublet is lower in B2GP-PLYP-D3(BJ), by up to 0.03 eV. The relaxed IrBr3⁺ is taken as the quartet in every method.", "The quartet of IrBr3⁻ lies too close to its doublet to be sure of its spin.", "In the reference determinant of B2GP-PLYP-D3(BJ), IrOBr3⁺ at the neutral's structure is a mixture of spins (⟨S²⟩ is 1.01, against 0.75 for a pure doublet), which makes B2GP-PLYP-D3(BJ) less sure.", "In the reference determinant of CCSD(T), IrOBr3 at the anion's structure is a mixture of spins (⟨S²⟩ is 0.78, against 0.00 for a pure singlet), which makes CCSD(T) and B2GP-PLYP-D3(BJ) less sure."]}, "run_times": ["search over shapes, conformers and spins, with the learned potential OrbMol-v2, 2 runs (4 to 5 atoms): 20 to 28 s each on 4 vCPUs (AMD EPYC).", "ωB97X-D3(BJ) relaxations of a neutral species, with its vibrations, and its single points in four functionals and with spin–orbit coupling, and its ions at that structure, its Hartree–Fock orbitals and its dipole in small fields, in PySCF, 3 runs (4 to 5 atoms): 1,357 to 2,744 s each on 8 vCPUs (AMD EPYC).", "CCSD(T) in a quadruple-zeta basis, in PySCF, 18 runs (4 to 5 atoms): 205 to 4,887 s each on 16 vCPUs (AMD EPYC, Intel Xeon).", "search over the ions' shapes, conformers and spins, with the learned potential OrbMol-v2, 3 runs (4 to 5 atoms): 28 to 47 s each on 4 vCPUs (AMD EPYC).", "ωB97X-D3(BJ) relaxations of a cation, with its vibrations, and its single points in four functionals and with spin–orbit coupling, in PySCF, 3 runs (4 to 5 atoms): 1,107 to 2,169 s each on 8 vCPUs (AMD EPYC).", "ωB97X-D3(BJ) relaxations of an anion, with its vibrations, and its single points in four functionals and with spin–orbit coupling, in PySCF, 3 runs (4 to 5 atoms): 2,107 to 6,347 s each on 8 vCPUs (AMD EPYC).", "ωB97X-D3(BJ) relaxations of a neutral species, with its vibrations, and its single points in four functionals and with spin–orbit coupling, and its ions at that structure, its Hartree–Fock orbitals and its dipole in small fields, in PySCF, 2 runs (1 atoms): 18 to 36 s each on 4 vCPUs (AMD EPYC).", "CCSD(T) in a quadruple-zeta basis, in PySCF, 6 runs (1 atoms): 5 to 16 s each on 4 vCPUs (AMD EPYC).", "ωB97X-D3(BJ) relaxations of a cation, with its vibrations, and its single points in four functionals and with spin–orbit coupling, in PySCF, 2 runs (1 atoms): 7 to 17 s each on 4 vCPUs (AMD EPYC).", "ωB97X-D3(BJ) relaxations of an anion, with its vibrations, and its single points in four functionals and with spin–orbit coupling, in PySCF, 2 runs (1 atoms): 10 to 22 s each on 4 vCPUs (AMD EPYC).", "a repeat of two charges' ωB97M-V single points, for the orbital between them, in PySCF (5 atoms): 239 s on 8 vCPUs (Intel Xeon)."]}